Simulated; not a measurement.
{"formula": "Cs2KAs", "space_group": "P6_3/mmc", "property": "lattice thermal conductivity", "of": {"temperature_K": 600}, "method": {"name": "the phonons' Boltzmann equation with three-phonon, four-phonon and isotope scattering, and wave-like tunnelling between branches, on forces from r²SCAN+rVV10", "program": "The DFT code, phono3py 4.13 and FourPhonon 1.3, with our own scripts for the force constants", "known_error": "In our tests near 300 K, some in PBEsol, crystals that were too anharmonic for this method or had imaginary modes came out at 0.3 to 4 times the measured value."}, "notes": ["The crystal is taken as perfectly ordered, and any mixing of its elements on one kind of site, as in a solid solution, would usually lower the conductivity, and greatly if their masses differ widely.", "Wavevectors q are in the reciprocal axes of the conventional cell."], "caution": "Some of these results are doubtful; see the notes after them.", "values": {"conductivity_W_per_m_K": null}, "structure": {"cell": {"a": 5.879, "c": 11.448}, "sites": [["Cs", "4f", "1/3", "2/3", 0.5843], ["K", "2b", 0, 0, 0.25], ["As", "2c", "1/3", "2/3", 0.25]], "relaxed_in": "r²SCAN+rVV10", "starting_structure": "a calculated one, made by putting other elements into a structure from the Materials Project or the Crystallography Open Database and relaxing it with the learned potential PET-OMat"}, "ground_state": {"method": "r²SCAN+rVV10", "program": "dft", "energy_above_hull_meV_per_atom": 0, "magnetic_order": "none"}, "notes_on_the_results": {"notes": ["The conductivity isn't settled, since in displacements as large as thermal motion's at 600 K the cubic forces are 36.2% of the harmonic ones, and we trust force constants of the lattice at rest only up to 30%. The fitted force constants give no imaginary phonon.", "Its phonons' widths are on average 15.0% of their frequencies, counting none as over 100%, where we trust this perturbation theory only up to 8%. Without four-phonon scattering, whose calculated rates are unsure once they are so high, the mean width would be 9.2%. The solution itself came to 0.31 W/(m K), as a mean over directions. That and the figures below may be far off, and count as no values. In our tests, crystals that were too anharmonic mostly came out at 0.4 to 0.9 times their measured conductivities, but CuI at 4 times. The force constants were fitted to the forces in 78 randomly displaced supercells, with Born charges found by perturbation theory with r²SCAN.", "By direction, the solution came to 0.31 W/(m K) in the plane of a and b, and 0.32 along c.", "The heat capacity is 0.96 MJ/(m³ K). In displacements as large as classical thermal motion's, the cubic forces are 36% of the harmonic ones. The strongest bonds set that figure, which says little of a loosely held atom. Over all the modes, most of which carry little heat, the phonons' widths are on average 15.0% of their frequencies, and would be 9.2% without four-phonon scattering. Four-phonon collisions make 27% of the scattering of those that carry the heat.", "Half of the heat is carried by phonons below 24 cm⁻¹, and nine tenths below 86, in a spectrum that reaches 144 and whose widest gap runs from 108 to 117. Half is carried by free paths of over 4.0 nm, in modes that hold 1.6% of the heat capacity. Half is carried by phonons that are faster than 1.3 km/s, and half by those that live longer than 2.5 ps. These medians follow whichever modes still carry the heat, so more scattering can raise them.", "By frequency, in steps of 20 cm⁻¹ from zero, the shares of the heat are 43, 28, 10, 7, 7 and 2%, with 4% above 120. By branch, counted from the lowest at each wavevector, the first 6 carry 20, 20, 20, 5, 7 and 3%, and the other 18 together 26%.", "These are the 8 modes with the largest shares of the heat on this mesh of 1,183 wavevectors, each with its number of equivalent wavevectors, its frequency, speed and lifetime, and their joint share: branch 3 at q = (1/13, 0, 0), ×6, 13 cm⁻¹, 2.5 km/s, 16 ps, 5.9%; branch 3 at q = (1/13, 0, 1/7), ×12, 16 cm⁻¹, 2.4 km/s, 7.5 ps, 4.1%; branch 2 at q = (1/13, 0, 0), ×6, 7 cm⁻¹, 1.4 km/s, 28 ps, 3.0%; branch 1 at q = (1/13, 0, 1/7), ×12, 9 cm⁻¹, 1.3 km/s, 17 ps, 2.9%; branch 1 at q = (1/13, 0, 0), ×6, 6 cm⁻¹, 1.3 km/s, 29 ps, 2.7%; branch 2 at q = (1/13, 0, 1/7), ×12, 10 cm⁻¹, 1.5 km/s, 11 ps, 2.5%; branch 1 at q = (1/13, 1/13, 1/7), ×12, 13 cm⁻¹, 1.4 km/s, 11 ps, 1.7%; branch 3 at q = (1/13, 1/13, 1/7), ×12, 23 cm⁻¹, 2.2 km/s, 3.8 ps, 1.4%. The modes nearest Γ also stand for the longer waves that the mesh misses, so their shares, and those of the lowest frequencies, depend on the mesh. The four-phonon rates are sampled at random, so the lifetime and share of a mode that is scattered mostly that way can be far off.", "It would be 25% higher without four-phonon scattering, the same with one isotope of each element, and the same by relaxation times, which treat every collision as resisting the flow. Tunnelling between modes gives 37% of it, or 0.12 W/(m K), which is left out of the shares of the heat above. Our own correction for the longest sound waves, which phono3py's mesh samples poorly, gives 7% of the conductivity. In grains of 100 nm, whose walls scatter every phonon, it is 0.29 W/(m K), or 94% as much. That includes 0.12 W/(m K) of tunnelling, which was calculated again with the walls' scattering added to the modes' widths. Of the heat in those grains, tunnelling aside, half is carried below 26 cm⁻¹ and nine tenths below 89, and the lowest three branches carry 55%. With tunnelling, the conductivity within such a grain is 0.29 W/(m K) along a, 0.29 along b and 0.30 along c. Tunnelling isn't calculated again for the mean values without four-phonon scattering and with one isotope of each element, but is held at 0.12 W/(m K).", "By the fitted force constants, the lowest optical mode at Γ is 38 cm⁻¹, moving the atoms mostly perpendicular to c, with 100% of its kinetic energy on Cs; and the lowest mode of the waves that double the cell, at A, is 19 cm⁻¹, moving the atoms mostly perpendicular to c, with 71% of its kinetic energy on Cs and 19% on As. Under 40 cm⁻¹ the fit can be off by tens of cm⁻¹, and can hide a weak instability. A mode can be low because its atoms are heavy, so these shares needn't show which atom is held most loosely.", "At 600 K its phonons are strongly damped. Heat then also shifts their frequencies, which is left out, and can change the value by a third or more.", "A separate calculation of its harmonic spectrum, by frozen waves, found no imaginary mode at its own wavevectors.", "The remaining notes are on the crystal's structure and ground state.", "In r²SCAN+rVV10, a gap as narrow as this crystal's is often half the real one, or less."]}, "run_times": {"this_property": ["Drawing of randomly displaced supercells: 1 s on 4 vCPUs (AMD EPYC).", "r²SCAN+rVV10 single point, 82 runs: from 8 s (24 atoms, 18 k-points) to 71 s (40 atoms, 20 k-points) on 16 vCPUs, summing to 37 min.", "r²SCAN DFPT permittivity and Born charges with their ground state (8 atoms, 196 k-points, further k-points of its own for the field's response): 26 s on 16 vCPUs (Intel Xeon).", "phono3py and FourPhonon, phonon Boltzmann transport with three-phonon scattering and randomly sampled four-phonon processes, after a fit of force constants to given forces (8 atoms, 1,183 three-phonon q-points): 1.7 min on 16 vCPUs (AMD EPYC).", "Together these used 10 vCPU-hours."]}}